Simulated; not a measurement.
{"formula": "C3H7BaN3O3S3", "space_group": "P2_1/c", "property": "refractive index and optical absorption", "method": {"name": "r²SCAN+rVV10 by independent particles, moved to HSE06's gap, without excitons, local fields, phonons or spin–orbit coupling", "program": "dft", "known_error": "In our tests on 54 crystals with direct gaps over 1.2 eV, it missed the refractive index measured below the gap by 3% on average, while Abbe numbers were about a quarter too high, and absorption near the edge was often only half the measured."}, "notes": ["Local fields, which are strong in a molecule or a molecular ion, would lower the index most along its bonds, and can halve the birefringence, though they hardly changed a carbonate's.", "The onsets share the error of HSE06's gap. In our tests on 150 semiconductors to which it gave 1 to 4 eV, HSE06 missed the measured gap by 0.3 eV on average, and was up to about 1 eV too narrow in ionic ones.", "The remaining notes are on the crystal's structure and ground state.", "The gap in r²SCAN+rVV10 is typically 20 to 30% too narrow, by our tests."], "values": {"refractive_index_at_long_wavelengths": 1.93, "electronic_permittivity": 3.74, "refractive_index_at_589_nm": 2.02, "refractive_index_at_589_nm_by_polarisation": {"along b": 1.91, "at 35° from c": 2.01, "at 32° from a": 2.12}, "birefringence_at_long_wavelengths": 0.181, "birefringence_at_589_nm": 0.21, "abbe_number": 14, "onset_of_direct_absorption_at_1_per_μm_eV": 3.66, "onset_above_band_gap_eV": 0.07, "onset_of_direct_absorption_at_10_per_μm_eV": 3.76, "direct_absorption_at_589_nm_per_μm": 0, "efficiency_of_an_ideal_solar_cell_0.5_μm_thick_by_direct_absorption_percent": 0.7}, "structure": {"cell": {"a": 8.494, "b": 17.15, "c": 6.726, "beta": 93.37}, "sites": [["Ba", "4e", 0.0719, 0.1505, 0.4822], ["C", "4e", 0.2786, 0.5615, 0.8423], ["C", "4e", 0.4281, 0.6419, 0.0512], ["C", "4e", 0.4468, 0.0797, 0.6983], ["O", "4e", 0.0832, 0.7211, 0.6867], ["O", "4e", 0.1135, 0.6241, 0.3792], ["O", "4e", 0.2112, 0.2089, 0.1285], ["N", "4e", 0.2844, 0.6127, 0.9901], ["N", "4e", 0.4121, 0.5451, 0.7474], ["N", "4e", 0.4361, 0.1259, 0.5384], ["H", "4e", 0.0944, 0.6839, 0.5757], ["H", "4e", 0.1192, 0.5742, 0.4494], ["H", "4e", 0.1913, 0.7392, 0.72], ["H", "4e", 0.2215, 0.6355, 0.3419], ["H", "4e", 0.2161, 0.1668, 0.0313], ["H", "4e", 0.3245, 0.2148, 0.1719], ["H", "4e", 0.4024, 0.5086, 0.6265], ["S", "4e", 0.1072, 0.517, 0.7623], ["S", "4e", 0.2913, 0.0603, 0.8383], ["S", "4e", 0.4336, 0.7022, 0.2538]], "relaxed_in": "r²SCAN+rVV10", "starting_structure": "a measured one from the Crystallography Open Database"}, "ground_state": {"method": "r²SCAN+rVV10", "program": "dft", "energy_above_hull_meV_per_atom": 86, "magnetic_order": "none"}, "notes_on_the_results": {"notes": ["Every transition is moved up by 0.72 eV, which makes the least direct gap 3.66 eV, as in HSE06. The band gap in HSE06 is 3.58 eV, and without phonons nothing is absorbed between the two.", "The transition across r²SCAN+rVV10's least direct gap, at Γ, is weak: its Kane energy 2|p|²/m is 0.43 eV, as a mean over polarisations. The first transition at that point whose mean Kane energy is 1 eV or more lies 0.20 eV higher.", "Some polarisation reaches 1 per μm at 3.66 eV, and at 3.75 eV all of them do, a spread of 0.10 eV. The first polarisation lies along b and the last at 14° from a, 90° apart.", "Up to 11 eV, the mean ε₂, smoothed by 0.1 eV, has peaks of 5.4 at 4.6 eV and 3.6 at 7.8 eV."]}, "run_times": {"this_property": ["HSE06 single point with band energies (80 atoms, 6 k-points, bands at 7 k-points): 39 s on 32 vCPUs (AMD EPYC).", "r²SCAN+rVV10 single point with independent-particle optics (80 atoms, 20 k-points, 398 bands, k·p interpolation between the k-points): 97 s on 16 vCPUs (AMD EPYC).", "r²SCAN+rVV10 single point with independent-particle optics (80 atoms, 20 k-points, 1 k-point for the optics, 139 empty bands): 51 s on 16 vCPUs (AMD EPYC).", "Together these used 60 vCPU-minutes."]}}